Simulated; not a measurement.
{"formula": "Ni2RhTe4", "space_group": "Imma", "property": "relaxed structure and formation energy", "method": {"name": "r²SCAN", "program": "dft", "known_error": "On compounds other than oxides and halides in our tests, it missed measured formation enthalpies by 0.06 eV per atom and volumes by 1.6% on average. Its competing phases and elements may have used any of our builds. Put on one zero, their energies agreed within 0.13 meV per atom in nine of ten, but about one magnetic run in fifty ended in another state."}, "notes": ["A learned potential took the relaxation's first steps, and DFT finished it. No distortion of lower symmetry was looked for, except any that an order of spins or orbitals brings, so the crystal may be unstable against one.", "The values with spin–orbit coupling rest on a further run, with no atom moved. All the others leave it out.", "The hull is built from a list of measured and predicted phases of these elements, in the same method. Most of those were relaxed by a learned potential and then loosely by DFT, which in a few left the potential's cell as it was.", "In our tests the cohesive energies of 22 transition metals missed by 0.4 eV per atom on average, and a compound carries its elements' errors in proportion.", "The states at the Fermi level are averaged over about 0.1 eV.", "A label such as Ni1 counts that element's sites, in the structure's order.", "The formation energy is relative to ferromagnetic fcc Ni, fcc Rh and trigonal Te.", "Our list of phases has no other structure of this formula, so none was compared."], "values": {"formation_energy_eV_per_atom": -0.316, "energy_above_hull_meV_per_atom": 3, "cohesive_energy_eV_per_atom": 3.72, "band_gap_eV": 0.0, "states_at_fermi_level_per_eV_per_atom": 0.52, "unenhanced_sommerfeld_coefficient_mJ_per_K2_per_mol_of_atoms": 1.23, "density_g_per_cm3": 7.77, "volume_Å3_per_atom": 22.3, "magnetic_order": "none", "formation_energy_with_spin_orbit_eV_per_atom": -0.311, "band_gap_with_spin_orbit_eV": 0.0, "states_at_fermi_level_with_spin_orbit_per_eV_per_atom": 0.5, "dimensions_of_bonding": 3, "is_polar": false, "nearest_neighbours_Å": {"Ni–Te": 2.46, "Rh–Te": 2.63}, "neighbours": {"Ni1": "6 Te (2 at 2.58 and 4 at 2.60 Å) [NiTe₆ octahedron, angles 86 to 94°]", "Ni2": "4 Te (2 at 2.46 and 2 at 2.47 Å) [NiTe₄ tetrahedron]", "Rh": "6 Te (4 at 2.63 and 2 at 2.64 Å) [RhTe₆ octahedron, angles 86 to 94°]", "Te1": "3 Ni (1 at 2.47 and 2 at 2.60 Å) and 1 Rh at 2.64 Å", "Te2": "2 Ni at 2.46 and 2.58 Å and 2 Rh at 2.63 Å"}, "shortest_distances_of_other_pairs_Å": {"Ni–Ni": 3.8, "Ni–Rh": 3.81, "Rh–Rh": 3.82}, "lowest_mixture_of_other_formulas": [{"formula": "Ni3Te4", "space_group": "Fd-3m", "share_of_atoms": 0.5, "formation_energy_eV_per_atom": -0.221, "structure_is_by_analogy": true}, {"formula": "NiRh2Te4", "space_group": "Fd-3m", "share_of_atoms": 0.5, "formation_energy_eV_per_atom": -0.417, "structure_is_by_analogy": true}], "energy_above_that_mixture_meV_per_atom": 3}, "structure": {"cell": {"a": 7.604, "b": 7.638, "c": 10.752}, "sites": [["Ni", "4c", 0.25, 0.25, 0.25], ["Ni", "4e", 0, 0.25, 0.6252], ["Rh", "4a", 0, 0, 0], ["Te", "8h", 0, 0.017, 0.2456], ["Te", "8i", 0.2383, 0.25, 0.01]], "relaxed_in": "r²SCAN", "before_relaxation": {"source": "a guess, made by putting other elements into another crystal's structure, and relaxing or resizing it with learned potentials", "space_group": "Imma", "cell": {"a": 7.574, "b": 7.615, "c": 10.742}, "sites": [["Ni", "4c", 0.25, 0.25, 0.25], ["Ni", "4e", 0, 0.25, 0.6268], ["Rh", "4a", 0, 0, 0], ["Te", "8h", 0, 0.0169, 0.2456], ["Te", "8i", 0.2396, 0.25, 0.0091]]}}, "notes_on_the_results": {"notes": ["Through its 6 Te, Ni1 shares edges with 2 Ni and 4 Rh, and corners with 6 Ni (Ni–Te–Ni 124°). Through its 4 Te, Ni2 shares corners with 6 Ni (Ni–Te–Ni 124°) and 6 Rh. Through its 6 Te, Rh shares edges with 4 Ni and 2 Rh, and corners with 6 Ni.", "The relaxed crystal is itself among the listed phases, one built by analogy with a form of Ni₂RhS₄.", "No lower state came from starting with parallel or opposed spins."]}, "run_times": {"relaxation_and_ground_state": ["The learned potential PET-OMat, first guess at the structure, which DFT may not use (14 atoms): 14 s on 4 vCPUs (AMD EPYC).", "r²SCAN single point, 3 runs (14 atoms): from 16 s (128 k-points, light settings) to 19 s (5×5×5 k-mesh, light settings) on 4 vCPUs (AMD EPYC), summing to 53 s.", "r²SCAN single point, 9 runs: from 10 s (14 atoms, 5×5×5 k-mesh, spin-polarised, light settings) to 42 s (28 atoms, 64 k-points, spin-polarised, light settings) on 16 vCPUs (AMD EPYC), summing to 3.3 min.", "r²SCAN relaxation (14 atoms, 5×5×5 k-mesh, 5 steps): 14 s on 16 vCPUs (AMD EPYC).", "r²SCAN single point with band energies (14 atoms, 5×5×5 k-mesh, bands at 153 k-points): 14 s on 16 vCPUs (AMD EPYC).", "r²SCAN single point with density of states (14 atoms, 4×4×4 k-mesh, 8×8×8 k-mesh for the density of states): 14 s on 16 vCPUs (AMD EPYC).", "r²SCAN+SOC single point with density of states (14 atoms, 4×4×4 k-mesh, 8×8×8 k-mesh for the density of states): 48 s on 16 vCPUs (AMD EPYC).", "Together these used 81 vCPU-minutes."]}}